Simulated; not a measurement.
{"formula": "Ce4FeBi2", "space_group": "I4/mmm", "property": "Bader charges", "method": {"name": "r²SCAN+rVV10, with Bader's analysis of the density", "program": "our DFT code", "known_error": "In our tests on over 100 crystals, our DFT code's and VASP's mean charges of an element differed by 0.01 e in the median, and by about 0.3 e at most, in perchlorates, where our DFT code's match a calculation with all the electrons."}, "notes": ["Sites are numbered by element in the order of the structure's list, and are given only where an element's atoms differ by 0.05 e or more.", "A Bader charge is not an oxidation state: in a salt it's usually smaller, and in an alloy it also counts how the atoms share the space.", "Our own script averages the atoms' charges, and gives any maximum of the density on a bond between two like atoms of a non-metal or metalloid to those atoms.", "Electrons between the atoms, as in an electride, count as an atom's unless the density has a maximum there.", "The values leave out spin–orbit coupling.", "The remaining notes are on the crystal's structure and ground state.", "r²SCAN leaves the 4f electron of trivalent Ce at the Fermi level, which can make an insulator a metal. A partly filled 4f shell has several states in r²SCAN, and a calculation can end in one that is up to 0.1 eV per atom above the lowest.", "r²SCAN+rVV10 can give a metal moments that are too large, or that the real one lacks, and can choose the wrong order."], "values": {"mean_charges_e": {"Ce": 1.12, "Fe": -1.15, "Bi": -1.66}, "charges_of_unlike_sites_e": {"Ce1": 0.84, "Ce2": 1.39}, "mean_basin_volumes_Å3": {"Ce": 24.0, "Fe": 17.7, "Bi": 45.0}}, "structure": {"cell": {"a": 4.781, "c": 17.828}, "sites": [["Ce", "4c", 0, 0.5, 0], ["Ce", "4e", 0, 0, 0.1695], ["Fe", "2a", 0, 0, 0], ["Bi", "4e", 0, 0, 0.358]], "relaxed_in": "r²SCAN+rVV10", "starting_structure": "a calculated one from the Alexandria database"}, "ground_state": {"method": "r²SCAN+rVV10", "program": "our DFT code", "energy_above_hull_meV_per_atom": 0, "magnetic_order": "ferromagnetic"}, "run_times": {"this_property": ["Our DFT code, r²SCAN+rVV10 single point with Bader charges (7 atoms, 512 k-points, spin-polarised): 93 s on 16 vCPUs (Intel Xeon)."]}}